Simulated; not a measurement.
{"formula": "Ba5AgAu4", "space_group": "P4/mmm", "property": "plasma frequency and Fermi velocity", "method": {"name": "r²SCAN", "program": "The DFT code and BoltzTraP2 26.3.1", "known_error": "In our tests on 28 metals, its plasma frequencies missed the measured ones by 13% in the median and were mostly too high, most of all in the magnets Fe and FeSn, at 1.7 and 2.6 times the measured."}, "notes": ["BoltzTraP2 interpolated the bands from 2880 irreducible k-points. The sums over the Fermi surface are at 300 K, without spin–orbit coupling. The plasma frequency is Drude's, unscreened. All electrons are taken to have one mean free path λ, which isn't calculated. Correlations that make electrons heavier are left out."], "values": {"plasma_frequency_eV": 4.97, "rms_fermi_velocity_1e5_m_per_s": 6.04, "resistivity_times_mean_free_path_1e-16_ohm_m2": 12.8, "lowest_plasma_frequency_eV": 4.84, "highest_plasma_frequency_eV": 5.03, "resistivity_times_mean_free_path_along_best_axis_1e-16_ohm_m2": 12.4, "resistivity_times_mean_free_path_along_worst_axis_1e-16_ohm_m2": 13.6}, "structure": {"cell": {"a": 3.998, "c": 20.025}, "sites": [["Ba", "1a", 0, 0, 0], ["Ba", "2g", 0, 0, 0.1985], ["Ba", "2g", 0, 0, 0.3952], ["Ag", "1d", 0.5, 0.5, 0.5], ["Au", "2h", 0.5, 0.5, 0.0989], ["Au", "2h", 0.5, 0.5, 0.2984]], "relaxed_in": "r²SCAN", "starting_structure": "a calculated one from the Alexandria database"}, "ground_state": {"method": "r²SCAN", "program": "dft", "energy_above_hull_meV_per_atom": 30, "magnetic_order": "none"}, "notes_on_the_results": {"notes": ["The plasma frequency is 5.03 eV in the ab plane and 4.84 along c, with a root mean square of 4.97. On their own k-mesh, these sums have 0.83 states per eV and atom at the Fermi level.", "The resistivity times λ is 12.4 × 10⁻¹⁶ Ω m² in the ab plane and 13.6 along c, with a harmonic mean of 12.8."]}, "run_times": {"this_property": ["r²SCAN single point with band energies (10 atoms, 144 k-points, bands at 40 k-points): 21 s on 4 vCPUs (AMD EPYC).", "r²SCAN single point with band energies, 13 runs (10 atoms, 144 k-points): from 12 s (bands at 84 k-points) to 35 s (bands at 960 k-points) on 16 vCPUs (AMD EPYC), summing to 5.4 min.", "BoltzTraP2, band interpolation and Boltzmann transport, 6 runs (10 atoms, 10 bands): from 6 s (180 irreducible k-points) to 76 s (2,880 irreducible k-points) on 4 vCPUs (AMD EPYC), summing to 2.1 min.", "Together these used 96 vCPU-minutes."]}}